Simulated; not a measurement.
{"formula": "UNi4In", "space_group": "F-43m", "property": "optical response and colour of a metal", "method": {"name": "r²SCAN", "program": "dft", "known_error": "In our tests on 21 metals, its reflectance near 633 nm missed the measured one by 4 percentage points in the median, but by 19 to 28 in copper, TiN and AuAl₂, and in an earlier test by 38 in VN."}, "notes": ["The spectrum is that of independent particles, without local fields or spin–orbit coupling. The free electrons' damping isn't calculated, but taken as 0.1 eV. The transitions between bands are smeared by 0.1 eV, and their lifetimes, which would smooth peaks and dips, are left out.", "A reflectance is a flat surface's at normal incidence, and the colour is that of its mirror reflection in daylight. They and ε are means over polarisations. The film is free-standing and has that mean ε, and the sunlight is AM1.5G. The sphere is far smaller than the wavelength, and a value for a range is a mean over photon energy.", "These are the figures of the magnetic order that is given, and can change much with that order. The plasma energy and colour can be far off if the moments are false. Correlation, which makes the electrons of a narrow f band heavier, is left out, so the real plasma energies are probably lower. Its magnetic order, with its orbitals, has less symmetry than the structure, and so adds to any difference between polarisations. Domains, or warmth, would average that part out. r²SCAN misplaces the f levels of uranium, so the transitions from or to them are unreliable.", "The lowest plasmon is taken as the first energy at which ε₁ rises through zero with an ε₂ under 2, or under 5 if that zero is sharp. The strongest peak of energy loss can lie far higher. Over 8 eV ε₁ often grazes zero, so the plasmon can be many eV wide, and another zero could have counted. Its energy hasn't been tested against measurement.", "The remaining notes are on the crystal's structure and ground state.", "A partly filled 5f shell has several states in r²SCAN, and a calculation can end in one that is up to 0.1 eV per atom above the lowest, with another gap and another ranking of the magnetic orders. In our tests, r²SCAN's volumes for metals with moments on uranium ran from 4% too small to 7% too large.", "DFT can miss strong correlation in the 5f bands of uranium, so the real states at the Fermi level may be quite different.", "r²SCAN can give a metal moments that are too large, or that the real one lacks, and can choose the wrong order."], "caution": "The crystal's structure or ground state is in some doubt; see the notes after the results.", "structure": {"cell": {"a": 7.005}, "sites": [["U", "4a", 0, 0, 0], ["Ni", "16e", 0.6238, 0.6238, 0.6238], ["In", "4c", 0.25, 0.25, 0.25]], "relaxed_in": "r²SCAN", "starting_structure": "a calculated one from the Materials Project"}, "values": {"unscreened_plasma_energy_of_free_electrons_eV": 2.09, "lowest_plasmon_eV": 14.62, "interband_onset_eV": null, "reflectance_percent": {"450 nm": 53, "550 nm": 51, "633 nm": 51, "650 nm": 51}, "permittivity_at_633_nm": {"ε1": 4.7, "ε2": 20}, "interband_ε2": {"0.5 eV": 76, "0.75 eV": 46, "1 eV": 36, "1.25 eV": 32, "1.5 eV": 28, "2 eV": 20, "3 eV": 18, "5 eV": 12}, "colour_CIELAB": {"L*": 77, "a*": -1, "b*": -1, "C*": 2}, "sunlight_absorbed_by_an_opaque_piece_percent": 44, "daylight_through_a_10_nm_film_percent": 21, "width_of_hyperbolic_range_eV": null, "absorption_of_a_small_sphere_in_water_um2_per_um3": {"400 to 700 nm": 12, "700 to 1350 nm": 4.8}, "mean_interband_ε2_from_800_to_2500_nm": 41}, "ground_state": {"method": "r²SCAN", "program": "dft", "energy_above_hull_meV_per_atom": 1, "magnetic_order": "antiferromagnetic", "kind_of_order_is_decided_in_this_method": false}, "notes_on_the_results": {"notes": ["The mean ε₁ first rises through zero at 0.79 eV, but with an ε₂ of 45 that is too damped to count as a plasmon. The lowest zero that is sharp, or has little loss, is the plasmon at 14.62 eV.", "The mean ε₂ of the transitions between bands is already over 1 at 0.3 eV, the lowest energy that is looked at, so no onset is given. A clear window, in which it stays under 1 just above the plasmon, is looked for only where the plasmon lies under 5 eV.", "The absorption of a small sphere of it in water has no strong, clear peak between 0.5 and 5 eV, but rises to 46 μm² per μm³ by 5 eV. The sphere's plasmon needs ε₁ near −3.5 and a small ε₂.", "From 2.88 eV to 3.35 eV, ε₁ is negative for one polarisation and positive for another, and that is the widest of several such stretches. But to count as hyperbolic it has to be larger in size than ε₂ in both, and no such range is 0.05 eV wide. Within that stretch it comes nearest at 3.28 eV, where ε is −0.87 + 14i along c and 0.41 + 16i along a.", "The order of its spins splits polarisations that the structure makes alike, so its contrast between polarisations and any hyperbolic range may owe something to that order, and aren't given as values.", "The remaining notes are on the crystal's structure and ground state.", "The ground state's moments on uranium are the spins alone, without the orbital moments that spin–orbit coupling brings. The real moments on uranium, and their order, may be quite different, and in many such metals they vanish.", "The magnetic order is undecided, since the lowest states are too close to rank with confidence.", "In its magnetic order, a distortion strains the crystal by up to 0.4%, which is averaged out in the structure that is given."]}, "run_times": {"this_property": ["r²SCAN single point with independent-particle optics (12 atoms, 512 k-points, 118 empty bands, spin-polarised): 19 min on 16 vCPUs (AMD EPYC)."]}}